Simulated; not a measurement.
{"formula": "Ni2SiP", "space_group": "Pmmn", "property": "relaxed structure and formation energy", "method": {"name": "r²SCAN", "program": "dft", "known_error": "On compounds other than oxides and halides in our tests, it missed measured formation enthalpies by 0.06 eV per atom and volumes by 1.6% on average. Its competing phases and elements may have used any of our builds. Put on one zero, their energies agreed within 0.13 meV per atom in nine of ten, but about one magnetic run in fifty ended in another state."}, "notes": ["A learned potential took the relaxation's first steps, and DFT finished it. No distortion of lower symmetry was looked for, except any that an order of spins or orbitals brings, so the crystal may be unstable against one.", "The hull is built from a list of measured and predicted phases of these elements, in the same method. Most of those were relaxed by a learned potential and then loosely by DFT, which in a few left the potential's cell as it was.", "In our tests the cohesive energies of 22 transition metals missed by 0.4 eV per atom on average, and a compound carries its elements' errors in proportion.", "The states at the Fermi level are averaged over about 0.1 eV.", "The formation energy is relative to ferromagnetic fcc Ni, diamond Si and black P (measured enthalpies usually start from red P or else from white P, which lies higher)."], "structure": {"origin_choice": 2, "cell": {"a": 3.465, "b": 4.799, "c": 5.951}, "sites": [["Ni", "4e", 0.25, 0.5007, 0.2373], ["Si", "2a", 0.25, 0.25, 0.5785], ["P", "2b", 0.25, 0.75, 0.9077]], "relaxed_in": "r²SCAN", "before_relaxation": {"source": "a guess, made by putting other elements into another crystal's structure, and relaxing or resizing it with learned potentials", "space_group": "Pmmn", "origin_choice": 2, "cell": {"a": 3.384, "b": 4.82, "c": 6.052}, "sites": [["Ni", "4e", 0.25, 0.5005, 0.2363], ["Si", "2a", 0.25, 0.25, 0.5727], ["P", "2b", 0.25, 0.75, 0.9151]]}}, "values": {"formation_energy_eV_per_atom": -0.422, "energy_above_hull_meV_per_atom": 59, "cohesive_energy_eV_per_atom": 4.76, "band_gap_eV": 0.0, "states_at_fermi_level_per_eV_per_atom": 0.56, "unenhanced_sommerfeld_coefficient_mJ_per_K2_per_mol_of_atoms": 1.33, "density_g_per_cm3": 5.92, "volume_Å3_per_atom": 12.37, "magnetic_order": "none", "dimensions_of_bonding": 3, "is_polar": false, "nearest_neighbours_Å": {"Ni–P": 2.28, "Ni–Si": 2.36}, "neighbours": {"Ni": "3 P (2 at 2.28 and 1 at 2.30 Å), 3 Si (1 at 2.36 and 2 at 2.37 Å) and 2 Ni at 2.39 and 2.41 Å", "Si": "6 Ni (2 at 2.36 and 4 at 2.37 Å)", "P": "6 Ni (4 at 2.28 and 2 at 2.30 Å) [distorted PNi₆ trigonal prism]"}, "shortest_distances_of_other_pairs_Å": {"Si–Si": 3.1}, "lowest_mixture_of_other_formulas": [{"formula": "NiSi", "space_group": "Pnma", "share_of_atoms": 0.357, "formation_energy_eV_per_atom": -0.475, "structure_is_from": "the Materials Project"}, {"formula": "NiP2", "space_group": "Pnnm", "share_of_atoms": 0.321, "formation_energy_eV_per_atom": -0.436, "structure_is_by_analogy": true}, {"formula": "Ni6Si2P", "space_group": "P-62m", "share_of_atoms": 0.321, "formation_energy_eV_per_atom": -0.533, "structure_is_by_analogy": true}], "energy_above_that_mixture_meV_per_atom": 59}, "notes_on_the_results": {"notes": ["Through its 3 P, Ni shares edges with 3 Ni, and corners with 9 Ni (Ni–P–Ni 63 to 136°). That count leaves out Si.", "Another structure of this formula, one from the Materials Project in space group Pbca, lies 36 meV per atom below the crystal. That structure has a formation energy of −0.458 eV per atom and 12.3 Å³ per atom, and is listed with 32 atoms in its primitive cell. On its own mesh of k-points, that structure's gap is zero in r²SCAN. The Materials Project or the COD lists a sample in that space group.", "The NiP₂ in the mixture lies 20 meV per atom below a measured form, which is in space group C2/c (COD 1526196).", "No lower state came from starting with parallel or opposed spins."]}, "run_times": {"relaxation_and_ground_state": ["The learned potential PET-OMat, first guess at the structure, which DFT may not use (8 atoms): 4 s on 4 vCPUs (AMD EPYC).", "r²SCAN single point, 9 runs (8 atoms): from 10 s (90 k-points, spin-polarised) to 24 s (300 k-points, spin-polarised, light settings) on 4 vCPUs (Intel Xeon), summing to 2.6 min.", "r²SCAN single point, 2 runs (16 atoms, 150 k-points, spin-polarised, light settings): 9 to 11 s each on 16 vCPUs (Intel Xeon).", "r²SCAN relaxation, 2 runs (8 atoms): 13 s (400 k-points, 6 steps) and 14 s (840 k-points, 5 steps) on 16 vCPUs (Intel Xeon).", "r²SCAN single point with band energies (8 atoms, 450 k-points, bands at 360 k-points): 7 s on 16 vCPUs (Intel Xeon).", "Together these used 25 vCPU-minutes."]}}